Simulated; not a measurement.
{"formula": "Al7BN8", "space_group": "Cm", "property": "point defect", "of": {"defect": "interstitial Al"}, "method": {"name": "r²SCAN supercell at one k-point, searched from several starting structures in PBEsol, corrected for its size, and set against HSE06's band edges, with the energies of the states that are stable or nearly so from a larger supercell of 240 atoms", "program": "VASP 6.6.1, with our DFT code for the band edges and the permittivity, and pydefect 0.10.1 for the correction", "known_error": "This sort of defect wasn't checked systematically, but donors' levels deeper than 0.1 eV were 0.4 eV from measured ones on average, and anion vacancies' 0.6 eV; formation energies were 0.5 eV off for Schottky and Frenkel pairs, nearly all in halides, and a like calculation of neutral oxygen vacancies was 0.8 eV off; those tests had no larger supercell."}, "notes": ["Charges from +3 to −3 were calculated, in a supercell of 96 atoms whose images lie 9.8 Å apart. There, at one mean-value k-point, away from Γ, VASP relaxed 88 defect structures with PBEsol, and then, with r²SCAN, the best at each charge that the defect held. A relaxation stops, often at its first step in the second functional, once it is predicted to gain under 4 meV more in the first or 8 meV in the second, and that gain is counted. One that runs out of steps may have up to 50 meV left. The size correction (after Kumagai and Oba) uses a static permittivity of 8.9 to 9.6 by axis.", "The remaining notes are on the crystal's structure and ground state.", "The gap in r²SCAN is typically 20 to 30% too narrow, by our tests."], "caution": "Some of these results are doubtful; see the notes after them.", "structure": {"cell": {"a": 9.765, "b": 6.091, "c": 7.182, "beta": 132.7}, "sites": [["Al", "2a", 0, 0, 0], ["Al", "2a", 0.0951, 0, 0.6771], ["Al", "2a", 0.5158, 0, 0.004], ["Al", "4b", 0.2637, 0.2519, 0.5113], ["Al", "4b", 0.3422, 0.2446, 0.1726], ["B", "2a", 0.5887, 0, 0.6741], ["N", "2a", 0.3235, 0, 0.0039], ["N", "2a", 0.4203, 0, 0.6709], ["N", "2a", 0.7938, 0, 0.9766], ["N", "2a", 0.9055, 0, 0.6749], ["N", "4b", 0.0727, 0.2707, 0.5221], ["N", "4b", 0.1504, 0.2458, 0.1743]], "relaxed_in": "r²SCAN", "starting_structure": "an ordered model of a disordered alloy, made by putting other elements into a structure from the Materials Project or the Crystallography Open Database and relaxing it with the learned potential PET-OMat"}, "values": {"host_band_gap_eV": 5.09, "stable_charges": [3, 2, 1, 0], "transition_levels": [{"charges": "+3/+2", "above_valence_band_eV": 2.09, "below_conduction_band_eV": 2.99}, {"charges": "+2/+1", "above_valence_band_eV": 3.56, "below_conduction_band_eV": 1.53}, {"charges": "+1/0", "above_valence_band_eV": 4.25, "below_conduction_band_eV": 0.83}], "formation_energy_with_fermi_level_at_valence_band_top_eV": {"+3": -4.93, "+2": -2.84, "+1": 0.72, "0": 4.97}, "formation_energy_with_fermi_level_in_mid_gap_eV": 2.25, "growth_for_these_energies": {"favours_the_defect": "most", "chemical_potentials_from_elements_at_0_K_eV": {"Al": -0.5}, "in_equilibrium_with": ["the phases into which the crystal would decompose, in its place", "elemental B", "solid AlN from the Materials Project"]}, "opposite_growth": {"chemical_potentials_from_elements_at_0_K_eV": {"Al": -2.23}, "in_equilibrium_with": ["the phases into which the crystal would decompose, in its place", "N₂ gas at 1000 K and 1 bar", "solid BN from the Materials Project"], "adds_to_formation_energy_eV": 1.73}, "unpaired_electrons": {"+3": 0, "+2": 1, "+1": 0, "0": 1}, "capture_of_a_carrier": {"charge_before": 3, "captures": "electron", "zero_phonon_line_eV": 2.99, "relaxation_energy_eV": 1.25, "mean_phonon_energy_meV": 79, "huang_rhys_factor": 15.8, "classical_barrier_to_nonradiative_capture_eV": 0.61, "emission_peak_if_radiative_eV": 1.74, "emission_width_at_300_K_eV": 0.78}}, "ground_state": {"method": "r²SCAN", "program": "our DFT code", "energy_above_hull_meV_per_atom": 136, "magnetic_order": "none"}, "notes_on_the_results": {"notes": ["Aligned by the mean electrostatic potential, HSE06's valence-band top lies 0.67 eV below r²SCAN's, and its conduction-band bottom 0.06 eV above r²SCAN's, whose gap is 4.35 eV with the supercell's settings. Unless it is said below, a deep level stays put while those edges move, so its depth changes by that edge's shift.", "With r²SCAN, VASP also relaxed the states that are stable or nearly so in a larger supercell, of 240 atoms whose images lie 14.4 Å apart, and corrected them likewise. That changed their energies by +0.20 eV at +3, +0.08 eV at +2, −0.10 eV at +1 and −0.11 eV at 0. The results include those changes, while the structures, the relaxation that follows a capture and any other state's energy are the first cell's. Counting from the valence-band top, the first cell alone gave (+3/+2) at 2.21 eV; (+2/+1) at 3.74 eV; (+1/0) at 4.26 eV. A still larger cell might move (+3/+2) and (+2/+1) by up to as much again, either way.", "At a charge of +3, it has 4 N at 1.84 to 2.08 Å, and one B atom has moved 2.5 Å away from it. At a charge of +2, with one unpaired electron and 56% of the atoms' spin on one B, it has 4 N at 1.88 to 2.03 Å, and one B atom has moved 2.3 Å away from it. At a charge of +1, it has 3 N at 1.89 to 2.03 Å and 1 B at 1.92 Å. At a charge of 0, with one unpaired electron and 61% of the atoms' spin on one B, it has 1 B at 1.90 Å, 3 N at 1.91 to 2.03 Å and 2 Al at 2.53 to 2.56 Å, and one B atom has moved 0.8 Å away from it.", "These energies put the crystal 136 meV per atom above its competing phases of other formulas, so it is taken as level with them, which narrows the chemical potentials' range or fixes them. From its element at 0 K, whatever else that would form, it costs 0.50 eV less.", "At a charge of +3 the defect can capture an electron from the conduction-band bottom, which frees 2.99 eV. The atoms then move, by 1.3 amu^½ Å in mass-weighted distance, and give 1.25 eV to phonons, so the emission peaks at 1.74 eV. Of that relaxation, 0.21 eV is the correction for the cell's size, mostly for the ions' polarisation beyond it. The motion and its forces are only those within the cell. By the forces that set off that motion, the phonons' mean energy is 79 meV, and so the Huang–Rhys factor is 16. That makes the band 0.74 eV wide at half its height in the cold, and 0.78 eV at 300 K. The two states' parabolas cross 0.61 eV up, which is the classical barrier to capture without light. Any error in HSE06's gap passes into these energies. Stiff modes rule the phonons' mean energy, so the Huang–Rhys factor is a lower bound. The electron is taken from its band's edge, though by this method it first traps itself in this crystal, by perhaps 0.32 eV, which would lower the zero-phonon line by as much. In our tests in GaN, this method's emission peaks were 0.15 to 0.9 eV too low.", "With the Fermi level at the valence-band top, the formation energy is 11.81 eV at a charge of −1, 17.02 eV at −2 and 22.07 eV at −3. By these runs those charges are never stable, and in a larger cell the defect may not keep them.", "N₂ is taken as no richer than at 1000 K and 1 bar, and all else is at 0 K. With the Fermi level less than 1.64 eV above the valence-band top its energy is below zero, so it would form until it had pushed the Fermi level back. No growth is in equilibrium with so unstable a crystal. Its own atoms' chemical potentials are on average 0.14 eV higher than those that are used, and one element's may be several times that, which would shift the formation energies, but not the levels.", "The size correction reaches 2.1 eV in the first supercell, so the energy at a charge of +3 is less sure. Each charge's spin was chosen in PBEsol, at a k-point that splits degenerate levels, so a higher one may be the true one. Only its likeliest places were calculated, so a lower one may have been missed. At a charge of +3 and +2 it has pushed one B so far that it may have taken that atom's site, and left that atom as the interstitial. The two may then cost less apart. Only the nearest neighbours are listed, so longer bonds may be left out. HSE06 often makes so wide a gap too narrow, by a few tenths of an eV or, in the widest, by over 2 eV, so levels may lie further from one edge or both than is given, and one just inside the true gap may be missed. The edges' error also passes into the formation energies of charged states, and of those with a shallow or localised carrier."]}, "run_times": {"this_property": ["Our DFT code, r²SCAN single point (16 atoms, 4×4×4 k-mesh): 10 s on 4 vCPUs (AMD EPYC).", "Our DFT code, HSE06 single point (16 atoms, 32 k-points): 18 s on 16 vCPUs (AMD EPYC).", "Our DFT code, r²SCAN single point with band energies (16 atoms, 108 k-points, bands at 4 k-points): 11 s on 4 vCPUs (AMD EPYC).", "Our DFT code, r²SCAN DFPT Γ-point phonons, permittivity and Born charges with their ground state (16 atoms, 4×4×4 k-mesh, further k-points of its own for the field's response): 24 s on 16 vCPUs (AMD EPYC).", "pydefect, finite-size charge corrections, 100 runs: 1 to 3 s each on 4 vCPUs, summing to 3.6 min.", "Its runs, timed or not, include those on the perfect crystal, and any on an element, but not those behind its hull of competing phases."]}}